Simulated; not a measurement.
{"formula": "Ti3AlC2", "space_group": "P6_3/mmc", "property": "the elastic constants, and the bulk, shear and Young's moduli", "method": {"name": "small strains, starting from the crystal as relaxed in revPBE+D3", "program": "our DFT code", "run_in": "revPBE+D3", "as_run": ["Our DFT code strained the relaxed crystal, in revPBE+D3."], "in_general": "The cell is strained slightly along each independent direction, its atoms are relaxed, and the elastic constants are read from the stresses, in the ground state's own method and magnetic order. The moduli are Hill's means for a dense polycrystal at 0 K. They say how a perfect crystal gives at first, and nothing of when it yields or breaks. Our DFT code, VASP or ABINIT gives the forces and stresses, and our own scripts fit the constants to them. Outside our DFT code they also relax the atoms, and they correct VASP's stress for its cutoff."}, "notes": ["Our DFT code strained the relaxed crystal, in revPBE+D3."], "structure": {"cell": {"a": 3.027, "c": 18.31}, "sites": [["Ti", "2a", 0, 0, 0], ["Ti", "4f", "1/3", "2/3", 0.1286], ["Al", "2b", 0, 0, 0.25], ["C", "4f", "1/3", "2/3", 0.5697]], "relaxed_in": "revPBE+D3", "starting_structure": "a calculated one from the Materials Project"}, "values": {"bulk_modulus_in_GPa": 177, "shear_modulus_in_GPa": 146, "Young's_modulus_in_GPa": 343}, "notes_on_the_results": {"notes": ["Elastic constants in GPa (atoms relaxed under strains of about 2%, x along a and y in the plane of a and b): C₁₁ = 388, C₁₂ = 81.6, C₁₃ = 80.3, C₃₃ = 335, C₄₄ = 143.", "A polycrystal, by Hill's mean: bulk modulus 177 GPa, shear modulus 146 GPa, Young's modulus 343 GPa, Poisson's ratio 0.18."]}, "run_times": {"this_calculation": ["Our DFT code, revPBE+D3 relaxation in a fixed cell for the elastic constants, 4 runs (12 atoms, 1,936 k-points, 5 steps): 17 s to 1.8 min each on 16 vCPUs, summing to 4.3 min."]}}